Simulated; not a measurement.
{"formula": "CaCuP2O7", "space_group": "P2_1/c", "property": "relaxed structure and ground state", "method": {"name": "revPBE+D3", "program": "dft", "in_general": "The crystal is relaxed with density functional theory in a plane-wave PAW code, using revPBE+D3, with spin. That is revPBE, a GGA functional, with the D3(BJ) correction for dispersion forces. DFT starts from a learned potential's guess (PET-MAD or PET-OMat) where that lies near the starting structure, and from the starting structure too where the guess goes far. A few collinear magnetic orders are tried wherever a moment survives, and the relaxation keeps the starting symmetry unless such an order lowers it. All this is at 0 K, for perfectly ordered crystals, without zero-point energy, spin–orbit coupling or a Hubbard U."}, "values": {"volume_Å3_per_atom": 11.8, "density_g_per_cm3": 3.55, "formation_energy_eV_per_atom": -2.108, "band_gap_eV": 0.9, "least_direct_gap_eV": 0.9, "magnetic_order": "antiferromagnetic", "net_spin_moment_μB_per_formula_unit": 0.0, "largest_atomic_spin_moment_μB": 0.64}, "structure": {"cell": {"a": 5.254, "b": 8.059, "c": 13.258, "beta": 112.39}, "sites": [["Ca", "4e", 0.0069, 0.1781, 0.2212], ["Cu", "4e", 0.3186, 0.6402, 0.6109], ["P", "4e", 0.325, 0.1996, 0.0132], ["P", "4e", 0.4019, 0.0284, 0.6606], ["O", "4e", 0.1181, 0.1759, 0.8979], ["O", "4e", 0.1652, 0.0406, 0.6999], ["O", "4e", 0.2508, 0.1031, 0.0998], ["O", "4e", 0.2977, 0.1046, 0.5388], ["O", "4e", 0.3408, 0.6288, 0.7688], ["O", "4e", 0.3692, 0.6662, 0.4688], ["O", "4e", 0.5012, 0.6481, 0.1533]], "relaxed_in": "revPBE+D3", "starting_structure": "a measured one from the Crystallography Open Database", "before_relaxation": {"space_group": "P2_1/c", "cell": {"a": 5.21, "b": 8.057, "c": 13.285, "beta": 111.73}, "sites": [["Ca", "4e", 0.0114, 0.1772, 0.2236], ["Cu", "4e", 0.3122, 0.6406, 0.6102], ["P", "4e", 0.3276, 0.202, 0.016], ["P", "4e", 0.4125, 0.028, 0.6648], ["O", "4e", 0.1157, 0.1867, 0.9033], ["O", "4e", 0.1818, 0.045, 0.7071], ["O", "4e", 0.2519, 0.1021, 0.0995], ["O", "4e", 0.3106, 0.1067, 0.5465], ["O", "4e", 0.3269, 0.6207, 0.7653], ["O", "4e", 0.3735, 0.6662, 0.4715], ["O", "4e", 0.4934, 0.6492, 0.1542]]}}, "measured": ["Measured at an unlisted temperature: a = 5.210 Å, b = 8.057 Å, c = 13.285 Å and β = 111.73° (Riou and Goreaud, Acta Crystallographica C, 1990; COD 1001428). The relaxed volume is 0.2% larger. In the measured cell, the relaxed fractional coordinates put every atom within 0.12 Å of its measured place."], "notes_on_the_results": {"notes": ["Relaxed CaCuP₂O₇: space group P2_1/c, 44 atoms in the primitive cell, 11.80 Å³ per atom, 3.55 g/cm³", "Neighbours: Ca has 7 O at 2.40 to 2.54 Å [distorted CaO₇ pentagonal bipyramid; 1 more O at 2.96 Å]. Cu has 5 O at 1.93 to 2.27 Å [distorted CuO₅ square pyramid]. P1 and P2 have 4 O at 1.51 to 1.63 Å. O1 and O5 have 1 P at 1.51 to 1.55 Å, 1 Cu at 2.06 to 2.27 Å and 1 Ca at 2.44 to 2.48 Å. O2 has 1 P at 1.52 Å and 2 Ca at 2.40 and 2.47 Å. O3, O6 and O7 have 1 P at 1.53 to 1.55 Å, 1 Cu at 1.93 to 2.01 Å (P–O–Cu 112 to 134°) and 1 Ca at 2.48 to 2.54 Å. O4 has 2 P at 1.62 and 1.63 Å (124° apart). The shortest Ca–Cu distance is 3.59 Å.", "Formation energy: −2.108 eV per atom, from fcc Ca (space group Fm-3m), fcc Cu (space group Fm-3m), black P (space group Cmce; measured enthalpies usually start from red P or else from white P, which lies higher) and O₂ molecules.", "Magnetism: antiferromagnetic, with no net moment. Spins are parallel out to 5.25 Å, and opposed in all of the Cu–Cu pairs at 5.30 Å and in none at 6.78 Å. The spins form (001) layers 2.7 to 3.4 Å apart, two up and two down. The moments within atomic spheres, whose radii are about 0.4 of each atom's shortest bond and so grow with it, are Cu ±0.64, O3 ±0.06, O5 ±0.04, O6 ±0.06, O7 ±0.06 μB.", "This is the lowest state found from 14 collinear starts. On the structure relaxed from parallel spins, rougher runs with fewer k-points give the states these energies in meV per Cu, by the share of Cu–Cu pairs that are opposed: this order (none at 4.18 Å, none at 4.65 Å, none at 5.25 Å and all at 5.30 Å), −1.8; all at 4.18 Å, none at 4.65 Å, all at 5.25 Å and all at 5.30 Å, −1.6; none at 4.18 Å, none at 4.65 Å, none at 5.25 Å and half at 5.30 Å, −0.8; all at 4.18 Å, none at 4.65 Å, all at 5.25 Å and half at 5.30 Å, −0.7; parallel, 0. With the full k-points, and relaxed only where that promised a gain, this state lies 1.8 meV per Cu below parallel spins. Relaxing this order promised next to no gain, so its structure is the one to which the parallel start relaxed. The list leaves out further states, from −0.6 up.", "Band gap (revPBE+D3): 0.90 eV, direct, at the zone-boundary point k = (0.5, 0.5, −0.5). The valence bands are as high at the zone-boundary point k = (0.5, 0.5, 0), to within 0.01 eV. The conduction bands are as low at the zone-boundary point k = (0.5, 0, −0.5), to within 0.01 eV. Here k is in the reciprocal axes of the conventional cell."]}, "run_times": {"this_calculation": ["The learned potential PET-MAD, first guess at the structure, which DFT may not use (44 atoms): 16 s on 4 vCPUs (Intel Xeon).", "revPBE+D3 single point, 21 runs (spin-polarised): from 11 s (44 atoms, 24 k-points, light settings) to 83 s (44 atoms, 24 k-points) on 16 vCPUs, summing to 8.9 min.", "revPBE+D3 single point (44 atoms, 24 k-points, light settings): 33 s on 4 vCPUs (Intel Xeon).", "revPBE+D3 relaxation (44 atoms, 36 k-points, spin-polarised, 7 steps): 26 s on 16 vCPUs (AMD EPYC).", "revPBE+D3 single point with band energies, 2 runs (44 atoms, 72 k-points, spin-polarised): 3.2 min (bands at 154 k-points) and 3.4 min (bands at 92 k-points) on 16 vCPUs (AMD EPYC).", "s-dftd3, D3 dispersion energies at several volumes (44 atoms): 1 s on 4 vCPUs (AMD EPYC).", "Together these used 4.3 vCPU-hours."]}}